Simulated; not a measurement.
{"formula": "KCuCoSe3", "space_group": "P2_1/m", "property": "relaxed structure and formation energy", "method": {"name": "r²SCAN", "program": "dft", "known_error": "On compounds other than oxides and halides in our tests, it missed measured formation enthalpies by 0.06 eV per atom and volumes by 1.6% on average. Its competing phases and elements may have used any of our builds. Put on one zero, their energies agreed within 0.13 meV per atom in nine of ten, but about one magnetic run in fifty ended in another state."}, "notes": ["A learned potential took the relaxation's first steps, and DFT finished it. No distortion of lower symmetry was looked for, except any that an order of spins or orbitals brings, so the crystal may be unstable against one.", "The hull is built from a list of measured and predicted phases of these elements, in the same method. Most of those were relaxed by a learned potential and then loosely by DFT, which in a few left the potential's cell as it was.", "In our tests the cohesive energies of 22 transition metals missed by 0.4 eV per atom on average, and a compound carries its elements' errors in proportion.", "The states at the Fermi level are averaged over about 0.1 eV.", "A label such as Se1 counts that element's sites, in the structure's order.", "Our list of phases has no other structure of this formula, so none was compared."], "structure": {"cell": {"a": 8.23, "b": 3.65, "c": 9.457, "beta": 113.91}, "sites": [["K", "2e", 0.2668, 0.25, 0.2358], ["Cu", "2e", 0.4284, 0.25, 0.8997], ["Co", "2e", 0.8276, 0.25, 0.3528], ["Se", "2e", 0.3625, 0.25, 0.6327], ["Se", "2e", 0.7458, 0.25, 0.0696], ["Se", "2e", 0.9732, 0.25, 0.6266]], "relaxed_in": "r²SCAN", "before_relaxation": {"source": "a calculated one from the Open Quantum Materials Database", "space_group": "P2_1/m", "cell": {"a": 8.04, "b": 3.697, "c": 9.68, "beta": 114.04}, "sites": [["K", "2e", 0.2476, 0.25, 0.2167], ["Cu", "2e", 0.4287, 0.25, 0.8983], ["Co", "2e", 0.8219, 0.25, 0.351], ["Se", "2e", 0.3715, 0.25, 0.6369], ["Se", "2e", 0.7556, 0.25, 0.0778], ["Se", "2e", 0.9717, 0.25, 0.6201]]}}, "values": {"formation_energy_eV_per_atom": -0.563, "energy_above_hull_meV_per_atom": 52, "cohesive_energy_eV_per_atom": 3.41, "band_gap_eV": 0.0, "states_at_fermi_level_per_eV_per_atom": 0.5, "unenhanced_sommerfeld_coefficient_mJ_per_K2_per_mol_of_atoms": 1.17, "density_g_per_cm3": 5.1, "volume_Å3_per_atom": 21.64, "magnetic_order": "none", "dimensions_of_bonding": 3, "is_polar": false, "nearest_neighbours_Å": {"Cu–Se": 2.36, "Co–Se": 2.37, "K–Se": 3.32}, "neighbours": {"K": "8 Se at 3.32 to 3.92 Å, 2 K at 3.65 Å and 3 Cu (2 at 3.72 and 1 at 3.91 Å)", "Cu": "4 Se (1 at 2.36, 2 at 2.41 and 1 at 2.45 Å) and 2 Cu at 2.55 Å [CuSe₄ tetrahedron, angles 98 to 117°]", "Co": "6 Se at 2.37 to 2.48 Å [CoSe₆ octahedron, angles 82 to 99°]", "Se1": "1 Cu at 2.36 Å, 2 Co at 2.44 Å and 3 K (2 at 3.33 and 1 at 3.51 Å)", "Se2": "3 Cu (2 at 2.41 and 1 at 2.45 Å), 1 Co at 2.48 Å and 3 K (2 at 3.38 and 1 at 3.92 Å)", "Se3": "3 Co (1 at 2.37 and 2 at 2.41 Å) and 2 K at 3.32 Å"}, "shortest_distances_of_other_pairs_Å": {"Cu–Co": 3.07, "Co–Co": 3.57}, "lowest_mixture_of_other_formulas": [{"formula": "CuCo2Se4", "space_group": "Fd-3m", "share_of_atoms": 0.457, "formation_energy_eV_per_atom": -0.361, "structure_is_by_analogy": true}, {"formula": "KCu2Se2", "space_group": "I4/mmm", "share_of_atoms": 0.254, "formation_energy_eV_per_atom": -0.648, "structure_is_from": "the Materials Project"}, {"formula": "K2CoSe2", "space_group": "Ibam", "share_of_atoms": 0.181, "formation_energy_eV_per_atom": -1.006, "structure_is_from": "the Materials Project"}, {"formula": "K2Se3", "space_group": "Cmc2_1", "share_of_atoms": 0.109, "formation_energy_eV_per_atom": -0.954, "structure_is_from": "the Materials Project"}], "energy_above_that_mixture_meV_per_atom": 52}, "notes_on_the_results": {"notes": ["Through its 4 Se, Cu shares edges with 2 Cu and 2 Co, and corners with 2 Cu (Cu–Se–Cu 98°) and 1 Co. Through its 6 Se, Co shares edges with 2 Cu and 4 Co, and a corner with 1 Cu. That count leaves out K.", "The formation energy is relative to bcc K, fcc Cu, ferromagnetic fcc Co (lower in r²SCAN than its usual form) and trigonal Se.", "No lower state came from starting with parallel or opposed spins. The first, coarse run had moments, which died in the relaxation."]}, "run_times": {"relaxation_and_ground_state": ["The learned potential PET-OMat, first guess at the structure, which DFT may not use (12 atoms): 9 s on 4 vCPUs (AMD EPYC).", "r²SCAN single point, 4 runs (12 atoms): from 20 s (120 k-points, light settings) to 34 s (36 k-points, spin-polarised) on 4 vCPUs (Intel Xeon), summing to 1.8 min.", "r²SCAN single point, 15 runs: from 6 s (12 atoms, 120 k-points, spin-polarised, light settings) to 2.1 min (24 atoms, 60 k-points, spin-polarised, light settings) on 16 vCPUs, summing to 11 min.", "r²SCAN relaxation, 2 runs (12 atoms, 144 k-points, spin-polarised, 5 steps): 55 to 72 s each on 16 vCPUs (Intel Xeon).", "r²SCAN single point with band energies (12 atoms, 168 k-points, bands at 268 k-points): 11 s on 16 vCPUs (AMD EPYC).", "Together these used 3.7 vCPU-hours."]}}